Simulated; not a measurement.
{"formula": "IrCuGa", "space_group": "P-6m2", "property": "optical response and colour of a metal", "method": {"name": "r²SCAN", "program": "dft", "known_error": "In our tests on 21 metals, its reflectance near 633 nm missed the measured one by 4 percentage points in the median, but by 19 to 28 in copper, TiN and AuAl₂, and in an earlier test by 38 in VN."}, "notes": ["The spectrum is that of independent particles, without local fields or spin–orbit coupling. The free electrons' damping isn't calculated, but taken as 0.1 eV. The transitions between bands are smeared by 0.1 eV, and their lifetimes, which would smooth peaks and dips, are left out.", "A reflectance is a flat surface's at normal incidence, and the colour is that of its mirror reflection in daylight. They and ε are means over polarisations. The film is free-standing and has that mean ε, and the sunlight is AM1.5G. The sphere is far smaller than the wavelength, and a value for a range is a mean over photon energy.", "r²SCAN puts the filled d bands of Cu too high, so any transitions from them begin too low, in a true metal by some tenths of an eV.", "The lowest plasmon is taken as the first energy at which ε₁ rises through zero with an ε₂ under 2, or under 5 if that zero is sharp. The strongest peak of energy loss can lie far higher. Over 8 eV ε₁ often grazes zero, so the plasmon can be many eV wide, and another zero could have counted. Its energy hasn't been tested against measurement."], "values": {"unscreened_plasma_energy_of_free_electrons_eV": 6.01, "least_unscreened_plasma_energy_over_polarisations_eV": 5.16, "polarisation_of_plasmon_and_onset": "across c", "lowest_plasmon_eV": 14.47, "interband_onset_eV": null, "reflectance_percent": {"450 nm": 44, "550 nm": 51, "633 nm": 55, "650 nm": 56}, "permittivity_at_633_nm": {"ε1": -5.9, "ε2": 13}, "interband_ε2": {"0.5 eV": 22, "0.75 eV": 28, "1 eV": 33, "1.25 eV": 33, "1.5 eV": 21, "2 eV": 12, "3 eV": 8.0, "5 eV": 8.7}, "plasmonic_quality_−ε1/ε2_at_633_nm": 0.47, "colour_CIELAB": {"L*": 77, "a*": 0, "b*": 7, "C*": 7}, "sunlight_absorbed_by_an_opaque_piece_percent": 40, "daylight_through_a_10_nm_film_percent": 37, "width_of_hyperbolic_range_eV": 0.0, "absorption_of_a_small_sphere_in_water_um2_per_um3": {"400 to 700 nm": 21, "700 to 1350 nm": 6.2}, "mean_interband_ε2_from_800_to_2500_nm": 29}, "structure": {"cell": {"a": 4.068, "c": 2.77}, "sites": [["Ir", "1a", 0, 0, 0], ["Cu", "1d", "1/3", "2/3", 0.5], ["Ga", "1f", "2/3", "1/3", 0.5]], "relaxed_in": "r²SCAN", "starting_structure": "a calculated one from the Alexandria database"}, "ground_state": {"method": "r²SCAN", "program": "dft", "energy_above_hull_meV_per_atom": 108, "magnetic_order": "none"}, "notes_on_the_results": {"notes": ["The free electrons' plasma energy is 6.01 eV (6.4 across c and 5.2 along c). The plasmon is given for light polarised across c, where the crystal conducts best. That polarisation's ε₁ first rises through zero at 3.17 eV, but with an ε₂ of 6.8 that is too damped to count as a plasmon. The lowest zero that is sharp, or has little loss, is the plasmon at 14.47 eV.", "Up to 8 eV, the mean ε₂ of the transitions between bands has local peaks of 32 at 1.1 eV, 11 at 5.2 eV and 13 at 6.0 eV. For light polarised across c, the ε₂ of the transitions between bands is already over 1 at 0.3 eV, the lowest energy that is looked at, so no onset is given. A clear window, in which it stays under 1 just above the plasmon, is looked for only where the plasmon lies under 5 eV.", "At 633 nm, by axis, ε is −11 + 15i across c and 3.8 + 8.0i along c. Depending on the polarisation, it reflects 66% across c and 33% along c, a contrast of 34 points by the unrounded values.", "Between 0.5 and 5 eV, a small sphere of it in water absorbs with its most prominent peak at 4.59 eV, where its cross-section for each volume is 45 μm² per μm³ and ε is 0.13 + 7.0i for the polarisation that absorbs most. The sphere's plasmon needs ε₁ near −3.5 and a small ε₂.", "From 1.59 eV to 3.17 eV, ε₁ is negative for one polarisation and positive for another, and that is the widest of several such stretches. But to count as hyperbolic it has to be larger in size than ε₂ in both, and no such range is 0.05 eV wide. Within that stretch it comes nearest at 2.13 eV, where ε is −8.5 + 13i across c and 5.0 + 7.7i along c.", "The remaining notes are on the crystal's structure and ground state.", "The crystal's relaxation began in space group P3m1 with 3 atoms in the primitive cell, and ended within 0.03 Å of the higher symmetry of space group P-6m2."]}, "run_times": {"this_property": ["r²SCAN single point with independent-particle optics (3 atoms, 1,936 k-points, 45 bands, k·p interpolation between the k-points): 53 s on 4 vCPUs (Intel Xeon)."]}}